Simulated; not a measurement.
{"formula": "La21Fe8C12Bi7", "space_group": "Fm-3m", "property": "magnetic ordering temperature, exchange couplings and magnons", "method": {"name": "r²SCAN linear response, with a classical Monte Carlo", "program": "The DFT code and UppASD 6.0.2"}, "notes": ["The spins are turned slightly, with all the electrons free to relax, and the energy is mapped on E = −Σ J e·e over pairs of unit vectors, so a positive J favours parallel spins.", "The response is on a k-mesh of 18 points, with 972 empty bands and a smearing of 0.1 eV.", "The model leaves out anisotropy, which can hold a collinear order against a small gain.", "The Curie–Weiss temperature is much rougher than an ordering temperature, and can have the wrong sign where couplings compete.", "The spins' sizes are as the DFT code shares out the whole cell's spin among its atoms, which gives them much of what they induce around them.", "A coupling's neighbours are the number of such pairs that an atom of its first site has, on average.", "The values leave out spin–orbit coupling.", "The remaining notes are on the crystal's structure and ground state.", "r²SCAN can give a metal moments that are too large, or that the real one lacks, and can choose the wrong order."], "caution": "Some of these results are doubtful; see the notes after them.", "values": {"neel_temperature_K": null, "mean_field_temperature_K": null, "curie_weiss_temperature_K": -604, "model_keeps_the_order": false, "magnon_bandwidth_meV": null, "mean_spins_as_shares_of_the_whole_spin_μB": {"Fe": 1.8}, "chief_couplings": [{"pair": "Fe–Fe", "distance_Å": 2.6, "neighbours": 1, "spins": "parallel", "J_meV": -88.0}, {"pair": "Fe–Fe", "distance_Å": 2.6, "neighbours": 2, "spins": "opposed", "J_meV": -48.9}, {"pair": "Fe–Fe", "distance_Å": 6.49, "neighbours": 1, "spins": "opposed", "J_meV": -9.6}, {"pair": "Fe–Fe", "distance_Å": 6.49, "neighbours": 2, "spins": "opposed", "J_meV": -6.1}, {"pair": "Fe–Fe", "distance_Å": 6.99, "neighbours": 3, "spins": "33% opposed", "J_meV": 6.7}, {"pair": "Fe–Fe", "distance_Å": 8.52, "neighbours": 4, "spins": "opposed", "J_meV": 3.5}, {"pair": "Fe–Fe", "distance_Å": 8.52, "neighbours": 4, "spins": "parallel", "J_meV": 2.5}, {"pair": "Fe–Fe", "distance_Å": 8.52, "neighbours": 4, "spins": "parallel", "J_meV": 1.0}]}, "structure": {"cell": {"a": 16.647}, "sites": [["La", "4a", 0, 0, 0], ["La", "32f", 0.1389, 0.1389, 0.1389], ["La", "48i", 0.5, 0.1716, 0.1716], ["Fe", "32f", 0.3052, 0.3052, 0.3052], ["C", "48g", 0.1068, 0.25, 0.25], ["Bi", "4b", 0.5, 0.5, 0.5], ["Bi", "24e", 0.207, 0, 0]], "relaxed_in": "r²SCAN", "starting_structure": "a measured one from the Crystallography Open Database"}, "ground_state": {"method": "r²SCAN", "program": "dft", "energy_above_hull_meV_per_atom": 0, "magnetic_order": "antiferromagnetic"}, "notes_on_the_results": {"notes": ["With all its spins parallel, the crystal lies 53 meV per spin above this order in r²SCAN, which is far less than in the model. So its spins don't follow the model, and none of these values can be relied on.", "In this calculation it is a metal. Its k-mesh is coarser than usual, since the response on the usual one is too large for what a run is given here, so the couplings are less well converged.", "All of one atom's couplings add up to: Fe +38.2 meV. In such a sum each counts as positive where it favours this order. The model fades them out between 7 and 14 Å, and each sum is of the faded ones, though the chief couplings are given whole. Pairs that the crystal's symmetry relates have different couplings in this order, which no Heisenberg model on a rigid lattice would give. The couplings are therefore averaged, and then add up to: Fe +93.1 meV. In the model, parallel spins lie 125 meV per spin above this order, with the structure held.", "Cooled in UppASD, the model ends in another collinear order, 2.6 meV per spin below this order. That gain is 5.3% of the cooled state's energy. In that state the Fe–Fe pairs at 2.60 Å that are opposed in this order have a mean cosine of 0.00, and the Fe–Fe pairs at 2.60 Å that are parallel in this order have a mean cosine of −1.00. That is for the averaged couplings. With those that were calculated, a small turn lowers this order's energy markedly, so a canted state or another order may lie lower.", "In a classical Monte Carlo (UppASD) the cooled state orders at 84 K, against 380 K in mean field. Since that state isn't the collinear order that was calculated, neither of its temperatures is given as a value. Couplings from small turns may not hold so far from the calculated order, so they suggest only that turning some spins would lower it. Many other orders have almost the same energy, and the order in which the simulated sample began may only be frozen in, so the Monte Carlo's figure is an upper bound.", "The remaining notes are on the crystal's structure and ground state.", "In its magnetic order, a distortion shifts atoms by up to 0.02 Å, which is averaged out in the structure that is given."]}, "run_times": {"this_property": ["r²SCAN single point (96 atoms, 8 k-points, spin-polarised, light settings): 37 s on 16 vCPUs (AMD EPYC).", "r²SCAN single point with exchange couplings, out of memory, 2 runs (96 atoms, spin-polarised): 11 s (32 k-points) and 27 s (75 k-points) on 32 vCPUs.", "r²SCAN single point with exchange couplings (96 atoms, 18 k-points, spin-polarised): 2.9 h on 32 vCPUs (Intel Xeon).", "UppASD, classical Heisenberg Monte Carlo temperature scan with the model's ground state (16 spins and 704 couplings per cell, supercells of some thousands of spins): 45 s on 16 vCPUs (AMD EPYC).", "Together these used 92 vCPU-hours."]}}